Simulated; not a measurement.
{"formula": "Sc4In3Sn", "space_group": "Pmma", "property": "magnetic ground state among collinear orders", "method": {"name": "r²SCAN", "program": "dft", "known_error": "On metals with no moment on V to Ni or in an f shell in our tests, it told rightly whether a magnet has a net moment or is an antiferromagnet in 4 of 7, gave moments to 7 of 18 that have no magnetic order, and made weak magnets' moments several times too large. Its competing phases and elements may have used any of our builds. Put on one zero, their energies agreed within 0.13 meV per atom in nine of ten, but about one magnetic run in fifty ended in another state."}, "notes": ["The moments are spins alone, and a site's is that within a sphere whose radius is about 0.4 of its atom's shortest bond.", "A label such as Sc1 counts that element's sites, in the structure's order.", "The values with spin–orbit coupling rest on a further run, with no atom moved and the spins started along c. All the others leave it out.", "The polarisation is averaged over about 0.1 eV.", "r²SCAN can give a metal moments that are too large, or that the real one lacks, and can choose the wrong order."], "caution": "Some of these results are doubtful; see the notes after them.", "values": {"magnetic_order": "ferromagnetic", "kind_of_order_is_decided_in_this_method": false, "net_moment_μB_per_formula_unit": 2.52, "magnetisation_T": 0.16, "site_moments_μB": {"Sc1": 0.49, "Sc2": 0.45}, "spin_polarisation_at_fermi_level_percent": 55, "with_spin_orbit": {"sizes_of_spin_moments_μB": {"Sc": 0.46}, "net_spin_moment_μB_per_formula_unit": 2.46}, "without_it_on_the_same_k_points": {"sizes_of_spin_moments_μB": {"Sc": 0.46}, "net_spin_moment_μB_per_formula_unit": 2.46}, "list_of_orders": [{"order": "parallel spins", "energy_meV_per_magnetic_atom": 0}, {"order": "spins opposed in none of the Sc1–Sc2 pairs at 3.18 Å, none of the Sc2–Sc2 pairs at 3.24 Å, all of the Sc1–Sc2 pairs at 4.34 Å and all of the Sc1–Sc1 pairs at 5.37 Å", "energy_meV_per_magnetic_atom": 1.4}, {"order": "spins opposed in 1/4 of the Sc1–Sc2 pairs at 3.18 Å, none of the Sc2–Sc2 pairs at 3.24 Å, 1/4 of the Sc1–Sc2 pairs at 4.34 Å and none of the Sc1–Sc1 pairs at 5.37 Å", "energy_meV_per_magnetic_atom": 6.1}, {"order": "spins opposed in all of the Sc1–Sc2 pairs at 3.18 Å, none of the Sc2–Sc2 pairs at 3.24 Å, all of the Sc1–Sc2 pairs at 4.34 Å and none of the Sc1–Sc1 pairs at 5.37 Å (0.3 μB on Sc)", "energy_meV_per_magnetic_atom": 33}]}, "structure": {"cell": {"a": 10.299, "b": 6.459, "c": 5.378}, "sites": [["Sc", "4g", 0, 0.2502, 0], ["Sc", "4k", 0.25, 0.2505, 0.3507], ["In", "2c", 0, 0, 0.5], ["In", "2e", 0.25, 0, 0.8543], ["In", "2f", 0.25, 0.5, 0.8604], ["Sn", "2d", 0, 0.5, 0.5]], "relaxed_in": "r²SCAN", "starting_structure": "a calculated one from the Alexandria database"}, "ground_state": {"method": "r²SCAN", "program": "dft", "energy_above_hull_meV_per_atom": 62}, "notes_on_the_results": {"notes": ["By their coarse meshes of k-points, the list's energies can be several meV off.", "The magnetic order is undecided, since the lowest states are too close to rank with confidence. One of them has opposed spins and no net moment, and the values are for another.", "This is the lowest state found from 33 collinear starts. The list's distances and energies, per Sc, are from rougher runs with fewer k-points, on the structure relaxed from parallel spins. With the two compared states relaxed and with the full k-points, the best other state lies 2.5 meV per Sc higher. The list leaves out further states, from +15.8 up."]}}